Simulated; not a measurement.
{"formula": "VCl5", "space_group": "P-1", "property": "lattice thermal conductivity", "of": {"temperature_K": 300}, "method": {"name": "the phonons' Boltzmann equation with three-phonon, four-phonon and isotope scattering, and wave-like tunnelling between branches, on forces from r²SCAN+rVV10", "program": "The DFT code, phono3py 4.13 and FourPhonon 1.3, with our own scripts for the force constants", "known_error": "Our test against measurement left out runs that failed such a check."}, "notes": ["An element's sites are numbered in the order in which the structure lists them.", "Wavevectors q are in the reciprocal axes of the conventional cell."], "caution": "Some of these results are doubtful; see the notes after them.", "structure": {"cell": {"a": 5.955, "b": 6.464, "c": 8.776, "alpha": 108.9, "beta": 90.97, "gamma": 116.07}, "sites": [["V", "2i", 0.1074, 0.2239, 0.224], ["Cl", "2i", 0.0738, 0.8161, 0.5698], ["Cl", "2i", 0.1192, 0.6221, 0.8503], ["Cl", "2i", 0.2409, 0.1839, 0.956], ["Cl", "2i", 0.3043, 0.0117, 0.2485], ["Cl", "2i", 0.4436, 0.5756, 0.3306]], "relaxed_in": "r²SCAN+rVV10", "starting_structure": "a calculated one from the Materials Project"}, "values": {"conductivity_W_per_m_K": null}, "ground_state": {"method": "r²SCAN+rVV10", "program": "dft", "energy_above_hull_meV_per_atom": 0, "magnetic_order": "none"}, "notes_on_the_results": {"notes": ["The conductivity isn't settled, since much of the heat would pass by tunnelling between modes, which this method overestimates in a crystal of weakly bound layers, chains or molecules.", "The solution itself came to 0.54 W/(m K), as a mean over directions. That and the figures below may be far off, and count as no values. The force constants were fitted to the forces in 142 randomly displaced supercells, with Born charges found by perturbation theory with r²SCAN.", "By direction, the solution came to 0.50 W/(m K) along a, 0.57 along b and 0.54 along c, and its principal values are 0.48, 0.55 and 0.57. The lowest lies 31° from a. The lowest isn't settled, since much of it is tunnelling between modes, which this method overestimates across weakly bound layers or chains. The middle principal value, 0.55, may be too high, since 29% of it is tunnelling between modes, which this method overestimates across weakly bound chains or molecules.", "The heat capacity is 1.60 MJ/(m³ K). In displacements as large as classical thermal motion's, the cubic forces are 17% of the harmonic ones. The strongest bonds set that figure, which says little of a loosely held atom. Over all the modes, most of which carry little heat, the phonons' widths are on average 5.3% of their frequencies. Four-phonon collisions make 19% of the scattering of those that carry the heat.", "Half of the heat is carried by phonons below 34 cm⁻¹, and nine tenths below 194, in a spectrum that reaches 459 and whose widest gap runs from 257 to 333. Half is carried by free paths of over 5.6 nm, in modes that hold 1.4% of the heat capacity. Half is carried by phonons that are faster than 1.7 km/s, and half by those that live longer than 3.3 ps. These medians follow whichever modes still carry the heat, so more scattering can raise them.", "By frequency, in steps of 50 cm⁻¹ from zero, the shares of the heat are 76, 12, 1, 2, 1, 0, 0, 3 and 6%. By branch, counted from the lowest at each wavevector, the first 6 carry 22, 30, 24, 4, 3 and 1%, and the other 30 together 15%.", "These are the 8 modes with the largest shares of the heat on this mesh of 693 wavevectors, each with its number of equivalent wavevectors, its frequency, speed and lifetime, and their joint share: branch 3 at q = (1/11, 0, 0), ×2, 17 cm⁻¹, 3.0 km/s, 10 ps, 1.6%; branch 2 at q = (0, 0, 1/7), ×2, 11 cm⁻¹, 2.0 km/s, 20 ps, 1.6%; branch 3 at q = (0, 0, 1/7), ×2, 20 cm⁻¹, 3.3 km/s, 7.8 ps, 1.6%; branch 3 at q = (0, 1/9, 0), ×2, 21 cm⁻¹, 3.0 km/s, 8.6 ps, 1.4%; branch 2 at q = (1/11, 0, 0), ×2, 10 cm⁻¹, 2.0 km/s, 19 ps, 1.3%; branch 3 at q = (1/11, −1/9, 0), ×2, 20 cm⁻¹, 3.0 km/s, 7.3 ps, 1.3%; branch 2 at q = (0, 1/9, 0), ×2, 15 cm⁻¹, 2.2 km/s, 13 ps, 1.2%; branch 2 at q = (1/11, −1/9, 0), ×2, 12 cm⁻¹, 2.2 km/s, 12 ps, 1.1%. The modes nearest Γ also stand for the longer waves that the mesh misses, so their shares, and those of the lowest frequencies, depend on the mesh. The four-phonon rates are sampled at random, so the lifetime and share of a mode that is scattered mostly that way can be far off.", "It would be 22% higher without four-phonon scattering, 1% higher with one isotope of each element, and 1% lower by relaxation times, which treat every collision as resisting the flow. Tunnelling between modes gives 25% of it, or 0.14 W/(m K), which is left out of the shares of the heat above. Our own correction for the longest sound waves, which phono3py's mesh samples poorly, gives 8% of the conductivity. In grains of 100 nm, whose walls scatter every phonon, it is 0.50 W/(m K), or 93% as much. That includes 0.14 W/(m K) of tunnelling, which was calculated again with the walls' scattering added to the modes' widths. Of the heat in those grains, tunnelling aside, half is carried below 36 cm⁻¹ and nine tenths below 227, and the lowest three branches carry 74%. Tunnelling isn't calculated again for the mean values without four-phonon scattering and with one isotope of each element, but is held at 0.14 W/(m K).", "By the fitted force constants, the lowest optical mode at Γ is 46 cm⁻¹, with 62% of its kinetic energy on Cl (19% on Cl1 and 17% on Cl5) and 38% on V; and the lowest mode of the waves that double the cell, at q = (0, 0, 1/2), is 29 cm⁻¹, with 77% of its kinetic energy on Cl (17% on Cl4 and 16% on Cl3) and 23% on V. Under 40 cm⁻¹ the fit can be off by tens of cm⁻¹, and can hide a weak instability. A mode can be low because its atoms are heavy, so these shares needn't show which atom is held most loosely.", "At 300 K its phonons are strongly damped. Heat then also shifts their frequencies, which is left out, and can change the value by a third or more.", "A separate calculation of its harmonic spectrum, by frozen waves, found no imaginary mode at its own wavevectors.", "The remaining notes are on the crystal's structure and ground state.", "In our tests on crystals of molecules, so narrow a gap in r²SCAN+rVV10 was typically 25 to 40% narrower than HSE06's."]}, "run_times": {"this_property": ["Drawing of randomly displaced supercells: 1 s on 4 vCPUs (AMD EPYC).", "r²SCAN+rVV10 single point, 146 runs: from 6 s (36 atoms, 6 k-points) to 21 s (60 atoms, 4 k-points) on 16 vCPUs, summing to 25 min.", "r²SCAN DFPT permittivity and Born charges with their ground state (12 atoms, 90 k-points, further k-points of its own for the field's response): 39 s on 16 vCPUs (AMD EPYC).", "phono3py and FourPhonon, phonon Boltzmann transport with three-phonon scattering and randomly sampled four-phonon processes, after a fit of force constants to given forces (12 atoms, 693 three-phonon q-points): 10 min on 16 vCPUs (AMD EPYC).", "Together these used 9.6 vCPU-hours."]}}